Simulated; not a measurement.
{"formula": "Ca2Ge7O16", "space_group": "P-4b2", "property": "surface energy and band edges", "of": {"face": "(1 1 0)", "termination": "4 O, with 2 Ge at 0.42 Å beneath it as cut"}, "method": {"name": "r²SCAN on a slab, with HSE06 for the band edges that are marked so", "program": "dft", "known_error": "In our tests on ten faces, ionisation energies were on average 0.4 eV off in HSE06 and 0.8 in r²SCAN, and up to 1.1 and 1.7 too low (MgO), and seven faces' affinities 0.3 and 0.4 eV off on average, and up to 0.9 and 1.2; the surface energy is untested."}, "notes": ["The cut parts groups that share a corner in the crystal, and leaves the bridging O on only one of them. Such a face may bond again in a way that wasn't found, and lie much lower.", "The band edges are the crystal's own, and leave out the face's states in the gap.", "The cut breaks 5.3 Ca–O (2.31 Å) and 5.3 Ge–O (1.78 Å) bonds per nm², for the two new faces together.", "The slab is bare and stoichiometric. A learned potential (PET-OMat) chose its cut and starting positions, from which r²SCAN relaxed it, with its middle held. A reconstruction may have been missed.", "The remaining notes are on the crystal's structure and ground state.", "The gap in r²SCAN is typically 20 to 30% too narrow, by our tests."], "caution": "Some of these results are doubtful; see the notes after them.", "structure": {"cell": {"a": 11.372, "c": 4.651}, "sites": [["Ca", "4g", 0.1648, 0.6648, 0], ["Ge", "2d", 0, 0.5, 0.5], ["Ge", "4g", 0.3664, 0.8664, 0], ["Ge", "8i", 0.0666, 0.1875, 0.4904], ["O", "8i", 0.001, 0.3833, 0.2519], ["O", "8i", 0.0279, 0.2806, 0.7759], ["O", "8i", 0.0678, 0.8598, 0.3387], ["O", "8i", 0.1698, 0.2343, 0.2311]], "relaxed_in": "r²SCAN", "starting_structure": "a measured one from the Crystallography Open Database", "slab": {"atoms": 150, "thickness_A": 24.1, "surface_cell": {"a": 4.65, "b": 16.08, "gamma": 90.0}}}, "values": {"surface_energy_J_per_m2": 1.08, "ionisation_energy_eV": 8.29, "electron_affinity_eV": 4.44, "ionisation_energy_hse06_eV": 9.18, "electron_affinity_hse06_eV": 4.13, "gap_at_face_eV": 1.96, "filled_surface_states_above_valence_top_eV": 1.6, "empty_surface_states_below_conduction_bottom_eV": 0.29, "tensile_surface_stress_averaged_over_directions_N_per_m": 1.0, "outer_atoms_move_out_from_slab_middle_A": {"O": {"least": -0.06, "greatest": 0.28}}}, "ground_state": {"method": "r²SCAN", "program": "dft", "energy_above_hull_meV_per_atom": 2, "magnetic_order": "none"}, "notes_on_the_results": {"notes": ["Relaxing forms new Ge–O bonds of 1.82 Å in place of severed ones.", "The face's states suggest that broken Ge–O bonds are left dangling, and a face that rebonds can have a far lower energy and other band edges."]}, "run_times": {"this_property": ["The learned potential PET-OMat, first guess at the structure, which DFT may not use (50 atoms): 13 s on 4 vCPUs (Intel Xeon).", "The learned potential PET-OMat, screening and relaxations of candidate slabs, 4 runs: from 3.4 min (at most 128 atoms, 1 face) to 10 min (at most 200 atoms, 7 faces) on 16 vCPUs, summing to 23 min.", "r²SCAN single point, 14 runs: from 15 s (100 atoms, 3 k-points, cell with vacuum) to 21 min (250 atoms, 20 k-points, cell with vacuum) on 16 vCPUs, summing to 48 min.", "r²SCAN single point, 4 runs (50 atoms): from 43 s (6 k-points, cell with vacuum) to 74 s (30 k-points) on 4 vCPUs, summing to 4.2 min.", "r²SCAN relaxation in a fixed cell (150 atoms, 4 k-points, cell with vacuum, 5 steps): 7 s on one H100 GPU.", "r²SCAN relaxation in a fixed cell, 5 runs (cell with vacuum): from 33 s (50 atoms, 8 k-points, 6 steps) to 4.7 min (250 atoms, 4 k-points, 6 steps) on 16 vCPUs (AMD EPYC), summing to 9.3 min.", "r²SCAN single point with band energies, 3 runs (cell with vacuum): from 3.1 min (100 atoms, 10 k-points, bands at 22 k-points) to 8.9 min (250 atoms, 4 k-points, bands at 12 k-points) on 16 vCPUs (AMD EPYC), summing to 16 min.", "r²SCAN single point with band energies, 2 runs (50 atoms, bands at 1 k-point): 31 s (8 k-points) and 39 s (12 k-points) on 4 vCPUs (AMD EPYC).", "HSE06 single point with band energies (50 atoms, 8 k-points, bands at 1 k-point): 95 s on 16 vCPUs (AMD EPYC).", "HSE06 single point (150 atoms, 2 k-points, cell with vacuum): 2.3 h on 32 vCPUs (Intel Xeon).", "HSE06 single point, 2 runs (cell with vacuum): 10 min (50 atoms, 6 k-points) and 51 min (100 atoms, 3 k-points) on 16 vCPUs (AMD EPYC).", "Together these used 115 vCPU-hours and 7 s of an H100.", "These runs were for 4 cuts of its faces together."]}}